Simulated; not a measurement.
{"material": "Ti₃Pd₅ on BP(001)", "family": "metallic compounds on III–V and II–VI semiconductors", "design": {"semiconductor": "BP", "face": "(001)", "contact": "Ti3Pd5"}, "name": "Ti₃Pd₅ on BP(001)", "semiconductor": "BP", "semiconductor_face": "(001)", "contact": "Ti3Pd5", "contact_structure": "relaxed from COD 1522190", "contact_space_group": "P4/mmm", "spin": "none, so any magnetic order is left out", "terminating_element": null, "segregated_element": null, "method": "Periodic cells of alternating semiconductor and contact, each with two interfaces and its own orientation of the contact, which takes the strain. The learned potential PET-MAD chose each cell's endings and arrangement. Our DFT code then relaxed all but the semiconductor's middle in r²SCAN (PAW, 480 eV). A barrier joins r²SCAN's Fermi level to the bulk's HSE06 band edges through the electrostatic potential in that middle, with spin–orbit coupling in the valence edge. It and the interface energy are means of the cell's two interfaces. The interface energy is against the bulk semiconductor and the strained contact, whose strain energy is the learned potential's, at the chemical potentials given, which are in the middle of any range that is left free, and against the pure element for any added atoms. That with no reservoir has each cell at the potentials that favour it least, of those that the two crystals allow. A relaxation has settled once its forces are under 0.12 eV/Å and the next step promises under 0.03 eV, or once they are under 0.35 eV/Å and two steps have gained under 0.03 eV.", "check_against_measurements": {"summary": "This method failed its comparison with measurements on such contacts. Against 47 published barriers of cleanly laid contacts on III–V crystals, nearly all pure metals and two on an antimony-covered face, it was 0.30 eV off (root mean square), and 0.19 eV too low on average. The difference between two contacts on one crystal was 0.22 eV off, which is worse than the 0.17 eV of predicting none, though the difference between two semiconductors under one metal did beat that. These compounds, the ordered alloys and interface energies are unchecked. So these values are this method's, and aren't known to be a real contact's.", "properties": {}}, "notes": ["with one cell, the barrier is that of the arrangement found, and another search could give a different one", "every interface is clean and at 0 K; the search lets the outer 3 to 4 Å of each crystal mix, which for a reactive metal can take up most or all of the contact, as that may be only 11 Å thick", "the search is short and can miss the lowest arrangement, and the barriers have no image lowering or band bending", "the k-mesh is shifted to leave out the zone's centre, so states at a band's very edge aren't sampled; a negative barrier means that the Fermi level lies in the band, and its size is rough", "VASP supplied the band edges' small steps from the k-mesh to the true extrema, and the spin–orbit shift"], "caution": "Some of these results are doubtful; see the notes after them.", "electron_barrier_eV": 1.21, "hole_barrier_eV": 0.74, "hse06_band_gap_eV": 1.95, "interface_energy_J_per_m2": 0.37, "interface_energy_with_no_reservoir_J_per_m2": 1.15, "values_are": "means over the cells", "cells_without_a_result": 0, "barrier_standard_error_eV": 0.14, "barrier_standard_error_is": "from the 0.14 eV by which such a contact's cells usually scatter", "chemical_potentials_against_the_elements_eV": {"B": -0.48, "P": -0.48, "Ti": -0.86, "Pd": -0.51}, "cells": [{"contact_face": "(001)", "contact_strains_percent": [-2.2, -2.2], "area_angstrom2": 41.1, "formula": "B36P40Pd24Ti12", "electron_barrier_eV": 1.21, "hole_barrier_eV": 0.74, "interface_energy_J_per_m2": 0.37, "k_mesh": [4, 4, 1], "largest_force_eV_per_angstrom": 0.08, "relaxation_settled": true, "thickest_mixed_layer_angstrom": 0.0, "contact_atoms": 36, "contact_atoms_over_3.6_angstrom_from_the_semiconductors": 24, "structure_from_the_learned_potential": {"lattice_angstrom": [[6.409, 0.0, 0.0], [0.0, 6.409, 0.0], [3.188, -0.006, 35.495]], "species": ["Pd", "Pd", "Pd", "Pd", "Ti", "Ti", "Ti", "Ti", "Pd", "Pd", "Pd", "Pd", "P", "P", "P", "P", "B", "B", "B", "B", "P", "P", "P", "P", "B", "B", "B", "B", "P", "P", "P", "P", "B", "B", "B", "B", "P", "P", "P", "P", "B", "B", "B", "B", "P", "P", "P", "P", "B", "B", "B", "B", "P", "P", "P", "P", "B", "B", "B", "B", "P", "P", "P", "P", "B", "B", "B", "B", "P", "P", "P", "P", "B", "B", "B", "B", "P", "P", "P", "P", "B", "B", "B", "B", "P", "P", "P", "P", "Pd", "Pd", "Pd", "Pd", "Ti", "Ti", "Ti", "Ti", "Pd", "Pd", "Pd", "Pd", "Pd", "Pd", "Pd", "Pd", "Ti", "Ti", "Ti", "Ti", "Pd", "Pd", "Pd", "Pd"], "cartesian_positions_angstrom": [[1.636, 1.48, -14.688], [4.798, 1.48, -14.687], [4.798, 4.93, -14.687], [1.637, 4.93, -14.688], [0.012, 3.203, -13.603], [3.217, 3.202, -13.583], [0.013, 6.406, -13.242], [3.217, 6.406, -13.194], [1.604, 4.617, -11.932], [4.827, 4.617, -11.932], [1.604, 1.786, -11.929], [4.826, 1.786, -11.929], [1.605, 6.406, -10.326], [4.81, 6.406, -10.326], [1.603, 3.204, -10.114], [4.81, 3.204, -10.114], [0.002, 6.409, -9.154], [3.207, 6.409, -9.154], [0.002, 3.205, -9.018], [3.207, 3.205, -9.019], [6.41, 1.573, -7.947], [3.206, 1.573, -7.948], [3.206, 4.836, -7.947], [0.002, 4.836, -7.946], [1.603, 1.586, -6.807], [4.808, 1.586, -6.808], [1.604, 4.824, -6.807], [4.808, 4.824, -6.807], [1.603, 0.001, -5.66], [1.603, 3.205, -5.685], [4.808, 0.001, -5.66], [4.808, 3.205, -5.684], [3.205, 3.205, -4.542], [3.205, 0.0, -4.528], [6.41, 3.205, -4.541], [6.41, 0.0, -4.528], [3.205, 4.807, -3.399], [3.205, 1.602, -3.399], [6.409, 4.807, -3.399], [6.409, 1.602, -3.399], [4.807, 1.602, -2.266], [4.807, 4.807, -2.266], [1.602, 1.602, -2.266], [1.602, 4.807, -2.266], [4.807, 3.205, -1.133], [4.807, 0.0, -1.133], [1.602, 3.205, -1.133], [1.602, 0.0, -1.133], [0.0, 0.0, 0.0], [0.0, 3.205, 0.0], [3.205, 0.0, 0.0], [3.205, 3.205, 0.0], [0.0, 1.602, 1.133], [0.0, 4.807, 1.133], [3.205, 1.602, 1.133], [3.205, 4.807, 1.133], [1.602, 4.807, 2.266], [1.602, 1.602, 2.266], [4.807, 4.807, 2.266], [4.807, 1.602, 2.266], [1.602, 0.0, 3.399], [1.602, 3.205, 3.399], [4.807, 0.0, 3.399], [4.807, 3.205, 3.399], [3.204, 3.204, 4.527], [3.205, 0.0, 4.527], [0.0, 3.204, 4.541], [-0.0, 0.0, 4.542], [3.204, 4.806, 5.658], [3.203, 1.602, 5.66], [-0.001, 4.806, 5.683], [-0.001, 1.602, 5.684], [1.619, 1.601, 6.806], [4.788, 4.806, 6.806], [1.619, 4.806, 6.805], [4.789, 1.602, 6.806], [1.629, -0.002, 7.944], [4.776, 6.408, 7.944], [4.776, 3.204, 7.945], [1.629, 3.204, 7.944], [6.407, -0.0, 9.015], [6.407, 3.204, 9.017], [3.202, 6.408, 9.151], [3.202, 3.204, 9.152], [6.407, 4.807, 10.11], [6.407, 1.6, 10.11], [3.201, 4.805, 10.322], [3.201, 1.6, 10.322], [1.413, 4.812, 11.928], [1.414, 1.588, 11.928], [4.99, 4.812, 11.929], [4.99, 1.589, 11.929], [3.199, 6.403, 13.239], [3.2, 3.199, 13.192], [6.404, 6.403, 13.594], [6.404, 3.198, 13.574], [4.678, 4.782, 14.685], [4.678, 1.62, 14.684], [1.718, 4.781, 14.686], [1.718, 1.618, 14.686], [6.404, 6.406, 16.294], [6.404, 3.201, 16.332], [3.201, 6.405, 16.39], [3.2, 3.2, 16.439], [4.805, 4.797, 17.744], [4.805, 1.598, 17.743], [1.596, 4.797, 17.742], [1.595, 1.598, 17.741], [6.404, 6.404, 19.051], [6.405, 3.198, 19.155], [3.198, 6.404, 19.1], [3.2, 3.198, 19.196]]}, "structure_relaxed_in_r2scan": {"lattice_angstrom": [[6.409, 0.0, 0.0], [0.0, 6.409, 0.0], [3.191, -0.005, 35.534]], "species": ["Pd", "Pd", "Pd", "Pd", "Ti", "Ti", "Ti", "Ti", "Pd", "Pd", "Pd", "Pd", "P", "P", "P", "P", "B", "B", "B", "B", "P", "P", "P", "P", "B", "B", "B", "B", "P", "P", "P", "P", "B", "B", "B", "B", "P", "P", "P", "P", "B", "B", "B", "B", "P", "P", "P", "P", "B", "B", "B", "B", "P", "P", "P", "P", "B", "B", "B", "B", "P", "P", "P", "P", "B", "B", "B", "B", "P", "P", "P", "P", "B", "B", "B", "B", "P", "P", "P", "P", "B", "B", "B", "B", "P", "P", "P", "P", "Pd", "Pd", "Pd", "Pd", "Ti", "Ti", "Ti", "Ti", "Pd", "Pd", "Pd", "Pd", "Pd", "Pd", "Pd", "Pd", "Ti", "Ti", "Ti", "Ti", "Pd", "Pd", "Pd", "Pd"], "cartesian_positions_angstrom": [[1.617, 1.516, -14.714], [4.812, 1.516, -14.714], [4.812, 4.892, -14.715], [1.617, 4.892, -14.714], [0.009, 3.204, -13.616], [3.214, 3.204, -13.614], [0.01, 6.408, -13.293], [3.214, 6.408, -13.285], [1.609, 4.607, -11.931], [4.815, 4.607, -11.931], [1.609, 1.8, -11.93], [4.815, 1.8, -11.931], [1.603, 6.408, -10.323], [4.808, 6.408, -10.323], [1.604, 3.204, -10.107], [4.809, 3.204, -10.107], [0.001, 6.409, -9.157], [3.206, 6.409, -9.157], [0.001, 3.204, -9.021], [3.206, 3.204, -9.021], [6.411, 1.57, -7.944], [3.206, 1.57, -7.945], [3.206, 4.838, -7.945], [0.001, 4.838, -7.945], [1.604, 1.583, -6.807], [4.808, 1.583, -6.807], [1.603, 4.826, -6.808], [4.808, 4.826, -6.808], [1.603, -0.0, -5.659], [1.603, 3.205, -5.686], [4.808, -0.0, -5.659], [4.808, 3.205, -5.686], [3.205, 3.204, -4.544], [3.205, -0.0, -4.528], [6.41, 3.204, -4.544], [6.41, -0.0, -4.528], [3.205, 4.807, -3.399], [3.205, 1.602, -3.399], [6.409, 4.807, -3.399], [6.409, 1.602, -3.399], [4.807, 1.602, -2.266], [4.807, 4.807, -2.266], [1.602, 1.602, -2.266], [1.602, 4.807, -2.266], [4.807, 3.205, -1.133], [4.807, 0.0, -1.133], [1.602, 3.205, -1.133], [1.602, 0.0, -1.133], [0.0, 0.0, 0.0], [0.0, 3.205, 0.0], [3.205, 0.0, 0.0], [3.205, 3.205, 0.0], [0.0, 1.602, 1.133], [0.0, 4.807, 1.133], [3.205, 1.602, 1.133], [3.205, 4.807, 1.133], [1.602, 4.807, 2.266], [1.602, 1.602, 2.266], [4.807, 4.807, 2.266], [4.807, 1.602, 2.266], [1.602, 0.0, 3.399], [1.602, 3.205, 3.399], [4.807, 0.0, 3.399], [4.807, 3.205, 3.399], [3.204, 3.205, 4.527], [3.204, 0.0, 4.527], [-0.0, 3.205, 4.543], [-0.0, 0.0, 4.543], [3.204, 4.807, 5.657], [3.204, 1.603, 5.657], [-0.001, 4.807, 5.684], [-0.001, 1.602, 5.685], [1.621, 1.602, 6.804], [4.787, 4.807, 6.805], [1.62, 4.807, 6.805], [4.786, 1.602, 6.805], [1.632, -0.0, 7.941], [4.774, 6.409, 7.942], [4.774, 3.204, 7.942], [1.632, 3.204, 7.941], [6.408, -0.001, 9.017], [6.408, 3.204, 9.017], [3.203, 6.408, 9.153], [3.203, 3.203, 9.154], [6.408, 4.806, 10.102], [6.408, 1.601, 10.102], [3.202, 4.806, 10.318], [3.202, 1.601, 10.318], [1.401, 4.803, 11.925], [1.401, 1.598, 11.925], [5.004, 4.803, 11.924], [5.004, 1.598, 11.924], [3.202, 6.404, 13.288], [3.202, 3.199, 13.279], [6.406, 6.404, 13.609], [6.406, 3.2, 13.608], [4.719, 4.797, 14.707], [4.719, 1.602, 14.708], [1.684, 4.797, 14.707], [1.684, 1.602, 14.707], [6.406, 6.404, 16.315], [6.406, 3.199, 16.343], [3.2, 6.404, 16.391], [3.2, 3.199, 16.423], [4.801, 4.804, 17.761], [4.801, 1.595, 17.761], [1.6, 4.804, 17.762], [1.6, 1.595, 17.762], [6.405, 6.404, 19.101], [6.405, 3.199, 19.181], [3.201, 6.404, 19.132], [3.201, 3.199, 19.209]]}}], "notes_on_the_results": {"notes": ["in cell 1 the two interfaces together are rich in the semiconductor's anions, as the search could choose among a face's endings and add atoms; a real contact with fewer to draw on could have another barrier", "the search could add or remove atoms at the chemical potentials given, as if from a reservoir, and the interface energy includes what that gained; had the two crystals been their only source, with pure elements left over, the same cells would give 1.15 J/m², or less if those elements reacted in turn"]}, "run_times": ["structure search with the learned potential PET-MAD, 2 runs (112 to 140 atoms): 644 to 735 s each on 16 vCPUs (AMD EPYC, Intel Xeon).", "r²SCAN relaxation in our DFT code (112 atoms): 44 s on 16 vCPUs (AMD EPYC).", "r²SCAN single point in our DFT code (112 atoms): 221 s on 16 vCPUs (AMD EPYC)."]}